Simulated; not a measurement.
{"formula": "Rh6Ir2Pt", "space_group": "C2/m", "property": "plasma frequency and Fermi velocity", "method": {"name": "r²SCAN", "program": "The DFT code and BoltzTraP2 26.3.1", "known_error": "In our tests on 28 metals, its plasma frequencies missed the measured ones by 13% in the median and were mostly too high, most of all in the magnets Fe and FeSn, at 1.7 and 2.6 times the measured."}, "notes": ["The sums over the Fermi surface are at 300 K, without spin–orbit coupling. The plasma frequency is Drude's, unscreened. All electrons are taken to have one mean free path λ, which isn't calculated. Correlations that make electrons heavier are left out."], "caution": "Some of these results are doubtful; see the notes after them.", "structure": {"cell": {"a": 8.548, "b": 3.824, "c": 8.114, "beta": 108.36}, "sites": [["Rh", "4i", 0.0018, 0, 0.3366], ["Rh", "4i", 0.3295, 0, 0.7744], ["Rh", "4i", 0.3338, 0, 0.1134], ["Ir", "4i", 0.3332, 0, 0.4446], ["Pt", "2a", 0, 0, 0]], "relaxed_in": "r²SCAN", "starting_structure": "a calculated one from the Alexandria database"}, "values": {"plasma_frequency_eV": 7.27, "rms_fermi_velocity_1e5_m_per_s": 4.89, "resistivity_times_mean_free_path_1e-16_ohm_m2": 4.9, "lowest_plasma_frequency_eV": 7.17, "highest_plasma_frequency_eV": 7.42, "resistivity_times_mean_free_path_along_best_axis_1e-16_ohm_m2": 4.73, "resistivity_times_mean_free_path_along_worst_axis_1e-16_ohm_m2": 5.04}, "ground_state": {"method": "r²SCAN", "program": "dft", "energy_above_hull_meV_per_atom": 3, "magnetic_order": "none"}, "notes_on_the_results": {"notes": ["The plasma frequency is 7.42 eV at 11° from [10−1], 7.22 at 14° from [101] and 7.17 along b, with a root mean square of 7.27. On their own k-mesh, these sums have 1.18 states per eV and atom at the Fermi level.", "The resistivity times λ is 4.73 × 10⁻¹⁶ Ω m² at 18° from c, 4.95 at 18° from the normal to the bc plane and 5.04 along b, with a harmonic mean of 4.90.", "These figures aren't quite converged: between the two densest k-meshes that were used, the lowest, the middle and the highest plasma frequency differ by 0.29, 0.30 and 0.35 eV, and their root mean square by 4%.", "A check of the slopes at some points suggests that the interpolation makes the plasma frequency about 5% too low."]}, "run_times": {"this_property": ["r²SCAN single point with band energies, 23 runs (9 atoms, 384 k-points): from 11 s (bands at 164 k-points) to 35 s (bands at 943 k-points) on 16 vCPUs (AMD EPYC), summing to 7.8 min.", "BoltzTraP2, band interpolation and Boltzmann transport, 3 runs (9 atoms, 13 bands): from 6 s (164 irreducible k-points) to 12 s (1,214 irreducible k-points) on 4 vCPUs (AMD EPYC), summing to 25 s.", "BoltzTraP2, band interpolation and Boltzmann transport, 2 runs (9 atoms, 13 bands): 53 s (3,989 irreducible k-points) and 6.1 min (9,434 irreducible k-points) on 32 vCPUs (AMD EPYC).", "Together these used 5.8 vCPU-hours."]}}